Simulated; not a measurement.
{"formula": "Ca5PdAu2", "space_group": "Pbam", "property": "optical response and colour of a metal", "method": {"name": "r²SCAN", "program": "dft", "known_error": "In our tests on 21 metals, its reflectance near 633 nm missed the measured one by 4 percentage points in the median, but by 19 to 28 in copper, TiN and AuAl₂, and in an earlier test by 38 in VN."}, "notes": ["The spectrum is that of independent particles, without local fields or spin–orbit coupling. The free electrons' damping isn't calculated, but taken as 0.1 eV. The transitions between bands are smeared by 0.1 eV, and their lifetimes, which would smooth peaks and dips, are left out.", "A reflectance is a flat surface's at normal incidence, and the colour is that of its mirror reflection in daylight. They and ε are means over polarisations. The film is free-standing and has that mean ε, and the sunlight is AM1.5G. The sphere is far smaller than the wavelength, and a value for a range is a mean over photon energy.", "r²SCAN puts the filled d bands of Au too high, so any transitions from them begin too low, in a true metal by some tenths of an eV.", "The lowest plasmon is taken as the first energy at which ε₁ rises through zero with an ε₂ under 2, or under 5 if that zero is sharp. The strongest peak of energy loss can lie far higher. Over 8 eV ε₁ often grazes zero, so the plasmon can be many eV wide, and another zero could have counted. Its energy hasn't been tested against measurement."], "structure": {"cell": {"a": 7.851, "b": 12.69, "c": 4.445}, "sites": [["Ca", "2a", 0, 0, 0], ["Ca", "4g", 0.1666, 0.2989, 0], ["Ca", "4h", 0.1736, 0.5918, 0.5], ["Pd", "2c", 0, 0.5, 0], ["Au", "4h", 0.0418, 0.8285, 0.5]], "relaxed_in": "r²SCAN", "starting_structure": "a calculated one from the Alexandria database"}, "values": {"unscreened_plasma_energy_of_free_electrons_eV": 3.05, "least_unscreened_plasma_energy_over_polarisations_eV": 2.44, "polarisation_of_plasmon_and_onset": "along c", "lowest_plasmon_eV": 10.42, "interband_onset_eV": null, "reflectance_percent": {"450 nm": 58, "550 nm": 67, "633 nm": 70, "650 nm": 70}, "permittivity_at_633_nm": {"ε1": -11, "ε2": 10}, "interband_ε2": {"0.5 eV": 63, "0.75 eV": 39, "1 eV": 34, "1.25 eV": 29, "1.5 eV": 20, "2 eV": 9.4, "3 eV": 3.0, "5 eV": 4.1}, "plasmonic_quality_−ε1/ε2_at_633_nm": 1.1, "colour_CIELAB": {"L*": 86, "a*": -1, "b*": 8, "C*": 8}, "sunlight_absorbed_by_an_opaque_piece_percent": 35, "daylight_through_a_10_nm_film_percent": 46, "width_of_hyperbolic_range_eV": 0.0, "absorption_of_a_small_sphere_in_water_um2_per_um3": {"400 to 700 nm": 49, "700 to 1350 nm": 5.4}, "mean_interband_ε2_from_800_to_2500_nm": 35}, "ground_state": {"method": "r²SCAN", "program": "dft", "energy_above_hull_meV_per_atom": 26, "magnetic_order": "none"}, "notes_on_the_results": {"notes": ["The free electrons' plasma energy is 3.05 eV (2.4 along a, 3.3 along b and 3.3 along c). The plasmon is given for light polarised along c, where the crystal conducts best. That polarisation's ε₁ first rises through zero at 3.56 eV, but with an ε₂ of 2.3 that is too damped to count as a plasmon. With such a loss a zero counts only if its width is under a fifth of its energy, and this one's width is 0.96 eV. The lowest zero that is sharp, or has little loss, is the plasmon at 10.42 eV.", "Up to 8 eV, the mean ε₂ of the transitions between bands has a local peak of 4.6 at 5.5 eV. For light polarised along c, the ε₂ of the transitions between bands is already over 1 at 0.3 eV, the lowest energy that is looked at, so no onset is given. A clear window, in which it stays under 1 just above the plasmon, is looked for only where the plasmon lies under 5 eV.", "At 633 nm, depending on the polarisation, it reflects 72% along a, 70% along b and 68% along c, a contrast of 4 points.", "Between 0.5 and 5 eV, a small sphere of it in water absorbs with its most prominent peak at 3.04 eV, where its cross-section for each volume is 99 μm² per μm³ and ε is −3.0 + 2.9i for the polarisation that absorbs most. The sphere's plasmon needs ε₁ near −3.5 and a small ε₂.", "From 3.56 eV to 3.85 eV, ε₁ is negative for one polarisation and positive for another, and that is the widest of several such stretches. But to count as hyperbolic it has to be larger in size than ε₂ in both, and no such range is 0.05 eV wide. Within that stretch it comes nearest at 3.64 eV, where ε is −0.61 + 3.3i along a, 0.11 + 2.8i along b and 0.45 + 2.2i along c."]}, "run_times": {"this_property": ["r²SCAN single point with independent-particle optics (16 atoms, 144 k-points, 72-point k-mesh for the optics, 289 bands, k·p interpolation between the k-points): 78 s on 16 vCPUs (AMD EPYC)."]}}